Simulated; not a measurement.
{"formula": "Ga4As3P", "space_group": "P-43m", "property": "core-level shift in X-ray photoemission", "of": {"line": "P 2p", "reference": "CoP, in space group 62"}, "method": {"name": "r²SCAN without spin–orbit coupling, with a core electron taken out of one atom in a supercell of 32 atoms, and the valence electrons relaxed (ΔSCF). Our own script subtracts the reference crystal's result", "program": "VASP 6.6.1, with our DFT code and pydefect 0.10.1 for a charged supercell's images", "known_error": "In our tests on 31 lines of mostly covalent crystals with a gap and no oxygen or halogen, it missed the measured shifts by 0.3 eV on average, usually too high, and by about 0.9 in diamond, AlN and ZnS, while in ionic oxides most shifts were about 1 eV too high."}, "notes": ["The hole leaves the supercell charged. The screening part includes a correction of +0.21 eV for its periodic images, with the electrons' permittivity of 10.9 that our DFT code gives in r²SCAN.", "Counted from the valence band's top, as the known error's measurements of such crystals are too, a shift tells as much of that top as of the atom's charge. Counted from the Fermi level, as most spectra are, the line would lie higher by up to that top's real distance from the conduction band. The top is r²SCAN's, whose error differs between kinds of state, so a small shift between two crystals with unlike tops may be the functional's.", "A positive shift is a higher binding energy than the reference's. The initial-state part is from the level's depth in the ground state, and the screening part is positive where the hole is screened less well than in the reference. Satellites, vibrations and surfaces are left out.", "The level's depth is from the crystal's own cell, and the screening part from two runs of the supercell with the same settings, with the hole and without. There the hole's atom is a species of its own, and the others may have softer PAW files.", "The reference was calculated at its measured structure.", "The remaining notes are on the crystal's structure and ground state.", "The gap in r²SCAN is typically 20 to 30% too narrow, by our tests."], "structure": {"cell": {"a": 5.611}, "sites": [["Ga", "4e", 0.2457, 0.2457, 0.2457], ["As", "3c", 0, 0.5, 0.5], ["P", "1a", 0, 0, 0]], "relaxed_in": "r²SCAN", "starting_structure": "an ordered model of a disordered alloy, made by putting other elements into a structure from the Materials Project or the Crystallography Open Database and relaxing it with the learned potential PET-OMat"}, "values": {"binding_energy_from_the_valence_band_top_eV": 128.21, "binding_energy_shift_eV": -1.29, "initial_state_part_eV": -1.67, "screening_part_eV": 0.37, "counted_from": "the valence band's top", "reference_counted_from": "the Fermi level"}, "ground_state": {"method": "r²SCAN", "program": "our DFT code", "energy_above_hull_meV_per_atom": 5, "magnetic_order": "none"}, "run_times": {"this_property": ["Our DFT code, r²SCAN DFPT permittivity and Born charges with their ground state (8 atoms, 5×5×5 k-mesh, 8×8×8 k-mesh for the density and further k-points of its own for the field's response): 55 s on 4 vCPUs (AMD EPYC).", "pydefect, image-charge correction: 1 s on 4 vCPUs (Intel Xeon).", "Its runs, timed or not, include those on its reference."]}}